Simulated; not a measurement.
{"formula": "CsB5O8", "space_group": "P2_1/c", "property": "electric field gradients and quadrupole couplings", "method": {"name": "r²SCAN", "program": "dft", "known_error": "In our tests on 74 crystals, 83 quadrupole couplings of various elements lay typically 10% from the measured ones, and within 25% four times in five, though small ones can be far off."}, "notes": ["The gradients are for atoms at rest. Vzz is the tensor's principal value of largest size. A coupling is the size of eQVzz/h, for the isotope's tabulated quadrupole moment Q (Stone, IAEA, INDC(NDS)-0833, 2021). A site's number counts its element's sites in the structure's order.", "The remaining notes are on the crystal's structure and ground state.", "The gap in r²SCAN is typically 20 to 30% too narrow, by our tests."], "caution": "Some of these results are doubtful; see the notes after them.", "structure": {"cell": {"a": 7.127, "b": 9.652, "c": 11.428, "beta": 116.59}, "sites": [["Cs", "4e", 0.198, 0.0099, 0.2815], ["B", "4e", 0.0311, 0.7541, 0.0182], ["B", "4e", 0.2271, 0.0956, 0.628], ["B", "4e", 0.3333, 0.2176, 0.0229], ["B", "4e", 0.3544, 0.6883, 0.508], ["B", "4e", 0.3684, 0.5867, 0.3208], ["O", "4e", 0.0275, 0.1538, 0.5784], ["O", "4e", 0.1085, 0.192, 0.9446], ["O", "4e", 0.2376, 0.7045, 0.5757], ["O", "4e", 0.2509, 0.6382, 0.3809], ["O", "4e", 0.257, 0.5158, 0.2074], ["O", "4e", 0.3685, 0.1452, 0.5904], ["O", "4e", 0.4232, 0.1097, 0.125], ["O", "4e", 0.439, 0.2189, 0.9383]], "relaxed_in": "r²SCAN", "starting_structure": "a calculated one from the Materials Project"}, "values": {"sites": {"Cs": {"Vzz_1e21_V_per_m2": -6.48, "asymmetry": 0.69, "isotope": "133Cs", "quadrupole_coupling_size_MHz": 0.537, "highest_NQR_line_MHz": 0.109}, "B1": {"Vzz_1e21_V_per_m2": 2.62, "asymmetry": 0.24, "Vzz_axis": "at 90° to its shortest bond (to O)", "isotope": "11B", "quadrupole_coupling_size_MHz": 2.57, "highest_NQR_line_MHz": 1.3}, "B2": {"Vzz_1e21_V_per_m2": 2.54, "asymmetry": 0.22, "Vzz_axis": "at 89° to its shortest bond (to O)", "isotope": "11B", "quadrupole_coupling_size_MHz": 2.5, "highest_NQR_line_MHz": 1.26}, "B3": {"Vzz_1e21_V_per_m2": -0.34, "asymmetry": 0.53, "Vzz_axis": "at 40° to its shortest bond (to O)", "isotope": "11B", "quadrupole_coupling_size_MHz": 0.332, "highest_NQR_line_MHz": 0.173}, "B4": {"Vzz_1e21_V_per_m2": 2.6, "asymmetry": 0.25, "Vzz_axis": "at 90° to its shortest bond (to O)", "isotope": "11B", "quadrupole_coupling_size_MHz": 2.55, "highest_NQR_line_MHz": 1.29}, "B5": {"Vzz_1e21_V_per_m2": 2.55, "asymmetry": 0.22, "Vzz_axis": "at 87° to its shortest bond (to O)", "isotope": "11B", "quadrupole_coupling_size_MHz": 2.5, "highest_NQR_line_MHz": 1.26}, "O1": {"Vzz_1e21_V_per_m2": 7.64, "asymmetry": 0.5, "isotope": "17O", "quadrupole_coupling_size_MHz": 4.73, "highest_NQR_line_MHz": 1.36}, "O2": {"Vzz_1e21_V_per_m2": 8.25, "asymmetry": 0.33, "isotope": "17O", "quadrupole_coupling_size_MHz": 5.11, "highest_NQR_line_MHz": 1.5}, "O3": {"Vzz_1e21_V_per_m2": 9.37, "asymmetry": 0.24, "isotope": "17O", "quadrupole_coupling_size_MHz": 5.8, "highest_NQR_line_MHz": 1.72}, "O4": {"Vzz_1e21_V_per_m2": 7.85, "asymmetry": 0.59, "isotope": "17O", "quadrupole_coupling_size_MHz": 4.86, "highest_NQR_line_MHz": 1.38}, "O5": {"Vzz_1e21_V_per_m2": 11.3, "asymmetry": 0.84, "isotope": "17O", "quadrupole_coupling_size_MHz": 7.01, "highest_NQR_line_MHz": 1.9}, "O6": {"Vzz_1e21_V_per_m2": 8.06, "asymmetry": 0.35, "isotope": "17O", "quadrupole_coupling_size_MHz": 4.99, "highest_NQR_line_MHz": 1.46}, "O7": {"Vzz_1e21_V_per_m2": 8.18, "asymmetry": 0.31, "isotope": "17O", "quadrupole_coupling_size_MHz": 5.06, "highest_NQR_line_MHz": 1.49}, "O8": {"Vzz_1e21_V_per_m2": 8.15, "asymmetry": 0.22, "isotope": "17O", "quadrupole_coupling_size_MHz": 5.04, "highest_NQR_line_MHz": 1.5}}}, "ground_state": {"method": "r²SCAN", "program": "dft", "energy_above_hull_meV_per_atom": 0, "magnetic_order": "none"}, "notes_on_the_results": {"notes": ["By Löwdin's projections, B1's p orbital along the axis of Vzz holds 0.50 electrons, and the two across it 0.61 each on average; B4's p orbital along the axis of Vzz holds 0.50 electrons, and the two across it 0.61 each on average; B5's p orbital along the axis of Vzz holds 0.49 electrons, and the two across it 0.61 each on average. These counts move charge from anions to cations, so they compare only between sites with like neighbours, and to about 0.03 electron. In our tests an imbalance of under 0.2 electron followed the gradient poorly.", "Where the asymmetry is near 1, Vzz's sign and axis say little."]}, "run_times": {"this_property": ["r²SCAN single point with electric field gradients (56 atoms, 60 k-points): 21 s on 16 vCPUs (AMD EPYC).", "r²SCAN single point (56 atoms, 60 k-points): 32 s on 16 vCPUs (AMD EPYC).", "Together these used 14 vCPU-minutes."]}}